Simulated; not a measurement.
{"formula": "BaPb2Ti2O7", "space_group": "R32", "property": "band gap", "method": {"name": "HSE06, without phonons or spin–orbit coupling, but for the values that name the coupling", "program": "dft"}, "notes": ["HSE06's band edges were sought on its k-mesh, at points where the ground state's bands lie at or near their edges, and where its own levels pointed to a narrower gap. So a place that symmetry doesn't fix is usually taken from those bands, and is only rough.", "The change that spin–orbit coupling makes to the gap is from HSE06 made self-consistent with it.", "Coordinates of k are in the reciprocal axes of the conventional cell."], "values": {"band_gap_eV": 4.25, "gap_type": "indirect", "valence_top_at": "Γ", "conduction_bottom_at": "near k = (0.31, 0.37, 0.51)", "least_direct_gap_eV": 4.82, "least_direct_gap_at": "near k = (0.31, 0.37, 0.51)", "band_gap_with_spin_orbit_eV": 4.11, "least_direct_gap_with_spin_orbit_eV": 4.44}, "structure": {"cell": {"a": 5.724, "c": 24.316}, "sites": [["Ba", "3a", 0, 0, 0], ["Pb", "6c", 0, 0, 0.2138], ["Ti", "6c", 0, 0, 0.4239], ["O", "3b", 0, 0, 0.5], ["O", "18f", 0.0132, 0.3895, 0.0682]], "relaxed_in": "r²SCAN", "starting_structure": "a calculated one from the Alexandria database"}, "ground_state": {"method": "r²SCAN", "program": "dft", "energy_above_hull_meV_per_atom": 74, "band_gap_eV": 3.7, "band_gap_with_spin_orbit_eV": 3.53, "magnetic_order": "none"}, "notes_on_the_results": {"on_the_method": {"known_error": "In our tests on 35 oxides of early transition metals to which it gave over 4 eV, HSE06's gap was always wider than the measured one, mostly an edge of absorption, by 1.0 eV on average."}}, "run_times": {"this_property": ["HSE06 single point with band energies, 2 runs (12 atoms, 25 k-points): 17 s (bands at 6 k-points) and 23 s (bands at 2 k-points) on 16 vCPUs (Intel Xeon).", "HSE06+SOC single point with band energies (12 atoms, 25 k-points, bands at 2 k-points): 3.0 min on 16 vCPUs (Intel Xeon).", "Together these used 59 vCPU-minutes."]}}